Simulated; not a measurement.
{"step": "Si–Si + H₂O → Si–OH + H–Si", "site": "a vacancy of O", "place": "0.3 Å into the amorphous Si₄O₅N₂ from interface 1, Si(001) under Si₄O₅N₂", "stack": "Si₄O₅N₂ on Si(001)", "series": ["the reactions of one O vacancy (at O224, a vacancy of O) in a stack of Si₄O₅N₂ on Si(001), by the reagent", "the step Si–Si + H₂O → Si–OH + H–Si, at the O vacancy of amorphous Si₄O₅N₂ in a stack of Si₄O₅N₂ on Si(001), by its depth at interface 1, Si(001) under Si₄O₅N₂"], "model": "The clean cell has 236 atoms and is 11.5 × 11.5 Å in the plane. It repeats 18 Å of Si and 11 Å of amorphous Si₄O₅N₂, with no vacuum. In the plane the Si has r²SCAN's lattice constant (a = 5.444 Å). The film is one small, fully bonded network of about 2.4 g/cm³, which stands in for the glass. The channel's atoms with one, two and three bonds to O or N number 4, 4 and 1 at interface 1, and 4, 5 and 3 at interface 2. The cell is one of 48 networks that were annealed by switching bonds under a model of springs, with six H atoms on chosen sorts of site. The learned potential PET-MAD relaxed the lowest, and r²SCAN chose among eight for a low energy, a clean gap, a small field in the channel and a usual density. The cell was aged until 47 anneals and pushes with PET-MAD proposed nothing that r²SCAN put 0.01 eV lower. r²SCAN then relaxed its atoms and its period. A real interface has many local structures, and this is only one.", "method": "Plane-wave PAW DFT in our DFT code, with waves that fade out about a cutoff of 510 eV and end at 561, the one k-point (¼, ¼, ¼) and 0.01 eV of Gaussian smearing. A model of springs sketched routes for this step, with its possible partners and the sides from which they meet. A learned potential followed those, and proposed 4 routes. The meta-GGA r²SCAN took a single point at each one's top, and relaxed the ends of the lowest 2, with all atoms free in a fixed lattice. It ran a climbing-image nudged elastic band of five inner images on 1 of them. The screened hybrid HSE06 then relaxed that route's ends and band again. The values in the double range-separated hybrid HISS are single points on HSE06's structures. The values in r²SCAN+rVV10 and the GGA RPBE are single points on r²SCAN's structures. The periodic images of each stage's fitted dipole are removed by this study's own model of layered dielectrics. Every functional's start, top and end were solved with a search for lower electronic states. This is one step at one site of one model, and another mechanism can be lower. The energies have no vibrations, tunnelling or temperature.", "known_errors": "Against 10 measured activation energies of H₂'s reaction with dangling bonds and of the H's loss, with zero-point terms, HSE06 was 0.35 eV off on average (16% of their size). That missed our marks, but beat predicting no change between like cases. The others' mean misses were: HISS 0.36 eV (17%), r²SCAN 0.39 eV (18%). At the Si and Ge of a channel, its barriers counted from H₂ in the gas were on average 0.33 eV too low (21%), and its energies to free an H atom 0.48 eV too high (18%). Some of the measured barriers count from H₂ dissolved in the oxide, which could move that first error by 0.1 eV (6%) either way. Those are all in Si, SiGe, SiC or SiO₂, and no other material's, passivant's or step's energy was checked. In 162 cases drawn at random, a wider search from another seed found a top over 0.1 eV lower in r²SCAN for 11, by up to 1.05 eV (65% of its barrier). In 124 cases, VASP's r²SCAN barrier on the same structures differed by 0.01 eV on average (0.9%). A site alone was relaxed once from the clean stack's structure, with no search for lower forms. ", "notes": ["In HSE06 and r²SCAN the program warned that an end may lie above its minimum, which would make the barrier from it too low.", "In HSE06 the path from the start has to climb at least 1.65 eV out of a well past the top, which is more than its barrier. So no rate is given that way.", "In HSE06 the path passes a well of at least 1.65 eV, so it is more than one step, and only one of its tops was climbed.", "In HSE06 the path dips at least 0.69 eV under its start on that side of the top, so the barrier from that dip is higher.", "In HSE06 the path dips at least 1.65 eV under its end on that side of the top, so the barrier from that dip is higher.", "In r²SCAN the path from the start has to climb at least 1.63 eV out of a well past the top, which is more than its barrier. So no rate is given that way.", "In r²SCAN the path passes a well of at least 1.63 eV, so it is more than one step, and only one of its tops was climbed.", "In r²SCAN the path dips at least 0.80 eV under its start on that side of the top, so the barrier from that dip is higher.", "In r²SCAN the path dips at least 1.63 eV under its end on that side of the top, so the barrier from that dip is higher."], "conventions": "The reaction energy is the end's less the start's. Each is this route's own local minimum, with the reactants or the products side by side, and their lowest form can lie well under it. Atoms keep their numbers in the clean stack, but for added ones and the site's own H, which follow those, and z runs across the layers. Each near atom is given in one periodic image, so a bond may cross the cell's edge. An IAO charge is an atom's charge in our DFT code's intrinsic atomic orbitals.", "bonds_in_HSE06": {"broken": ["Si110–Si169", "O237–H239"], "formed": ["Si110–O237", "Si169–H239"]}, "barrier_eV": {"HSE06": 0.53, "HISS": 0.6, "r²SCAN": 0.44, "r²SCAN+rVV10": 0.44, "RPBE": 0.53}, "reverse_barrier_eV": {"HSE06": 0.86, "HISS": 1.09, "r²SCAN": 0.85, "r²SCAN+rVV10": 0.81, "RPBE": 0.81}, "reaction_energy_eV": {"HSE06": -0.33, "HISS": -0.49, "r²SCAN": -0.41, "r²SCAN+rVV10": -0.37, "RPBE": -0.27}, "eV over the neutral site alone and H₂O in the gas": {"start": {"HSE06": 1.24, "HISS": 1.24, "r²SCAN": 1.07, "r²SCAN+rVV10": 0.85, "RPBE": 1.71}, "top": {"HSE06": 1.77, "HISS": 1.84, "r²SCAN": 1.51, "r²SCAN+rVV10": 1.29, "RPBE": 2.25}, "end": {"HSE06": 0.9, "HISS": 0.75, "r²SCAN": 0.66, "r²SCAN+rVV10": 0.48, "RPBE": 1.44}}, "agreement_of_the_functionals": {"spread_of_the_barrier": "0.16 eV, or 30% of HSE06's barrier", "all_give_the_reaction_energy_one_sign": true}, "paths": {"HSE06": {"distance_along_it_angstrom": [0.0, 2.35, 4.15, 6.49, 7.91, 9.58, 11.56], "uncorrected_energy_eV": [0.0, -0.69, 0.53, -1.84, -1.98, -1.04, -0.33], "lengths_angstrom": {"Si110–Si169": [2.6, 3.43, 3.41, 3.68, 3.51, 2.94, 3.59], "Si110–O237": [3.0, 2.91, 2.78, 3.04, 2.63, 2.0, 1.71], "Si169–H239": [2.78, 2.78, 2.85, 2.48, 2.46, 1.89, 1.45], "O237–H239": [0.98, 1.71, 2.26, 2.41, 2.32, 2.09, 2.14]}}, "r²SCAN": {"distance_along_it_angstrom": [0.0, 1.58, 3.25, 4.92, 7.34, 9.01, 11.23], "uncorrected_energy_eV": [0.0, -0.39, -0.8, 0.44, -2.04, -1.68, -0.41], "lengths_angstrom": {"Si110–Si169": [2.62, 2.74, 3.61, 3.45, 3.64, 3.25, 3.54], "Si110–O237": [3.08, 2.85, 2.89, 2.91, 3.02, 2.35, 1.72], "Si169–H239": [2.81, 2.61, 2.8, 2.85, 2.44, 2.25, 1.45], "O237–H239": [0.98, 1.64, 1.62, 2.18, 2.38, 2.23, 2.15]}}}, "hydrogen's_vibrations_in_r²SCAN": {"moving_atoms_with_all_others_held": ["H239"], "harmonic_modes_per_cm": {"start": [710, 1278, 3198], "top": ["1523i", 1090, 1246], "end": [708, 1174, 2316]}, "zero_point_energy_to_add_eV": {"barrier": {"H": -0.177, "D": -0.125}, "reverse_barrier": {"H": -0.115, "D": -0.082}, "reaction_energy": {"H": -0.061, "D": -0.043}}}, "electrons_in_HSE06": {"gap of Si, eV": 1.13, "start": {"iao_charges": {"O237": -0.73, "H238": 0.36, "H239": 0.36, "Si169": 1.38, "Si110": -0.12}}, "top": {"iao_charges": {"O237": -0.83, "H238": 0.36, "H239": 0.18, "Si169": 1.73, "Si110": -0.29}, "localised orbitals over the valence edge of Si": [{"eV": -0.13, "spin": "both", "filling": 1.0, "largest_shares": {"Si110": 0.2, "H239": 0.09, "Si101": 0.07, "Si92": 0.05}}]}, "end": {"iao_charges": {"O237": -0.81, "H238": 0.38, "H239": -0.2, "Si169": 1.49, "Si110": 0.49}}}, "ends_in_HSE06": {"start": [{"atom": "O237", "bonds_angstrom": {"H238": 0.962, "H239": 0.98}, "bond_angles_degrees": [104.8]}, {"atom": "H238", "bonds_angstrom": {"O237": 0.962}}, {"atom": "H239", "bonds_angstrom": {"O237": 0.98}}, {"atom": "Si169", "bonds_angstrom": {"O223": 1.652, "O206": 1.69, "N129": 1.83, "Si110": 2.601}, "bond_angles_degrees": [95.5, 96.3, 99.0, 111.3, 118.9, 136.5]}, {"atom": "Si110", "bonds_angstrom": {"Si102": 2.413, "Si101": 2.444, "Si109": 2.517, "Si169": 2.601}, "bond_angles_degrees": [98.3, 101.6, 102.4, 107.7, 119.5, 124.1]}], "end": [{"atom": "O237", "bonds_angstrom": {"H238": 0.961, "Si110": 1.708}, "bond_angles_degrees": [112.2]}, {"atom": "H238", "bonds_angstrom": {"O237": 0.961}}, {"atom": "H239", "bonds_angstrom": {"Si169": 1.45}}, {"atom": "Si169", "bonds_angstrom": {"H239": 1.45, "O223": 1.646, "O206": 1.693, "N129": 1.781}, "bond_angles_degrees": [92.3, 99.6, 106.7, 113.3, 120.3, 126.2]}, {"atom": "Si110", "bonds_angstrom": {"O237": 1.708, "Si102": 2.317, "Si101": 2.319}, "bond_angles_degrees": [90.0, 94.9, 122.6]}]}, "near_atoms_in_HSE06_angstrom": {"start": {"H239": [-0.27, 1.41, -0.23], "N131": [-1.65, 0.36, 0.35], "Si110": [1.85, -0.38, -0.82], "O237": [0.33, 2.17, -0.41], "Si178": [-1.75, -1.28, 0.89], "H238": [0.84, 1.89, -1.18], "Si116": [-1.97, -0.21, -1.3], "O231": [-0.34, -1.9, 1.39], "Si101": [0.06, 0.06, -2.43], "O206": [1.46, -0.25, 2.47], "Si165": [-2.11, 1.66, 1.39], "Si169": [1.94, 0.97, 1.4], "Si176": [0.55, -1.63, 2.72], "O203": [-1.04, 1.71, 2.66], "O187": [-2.13, 2.95, 0.41], "Si109": [1.84, -2.9, -0.94], "N129": [1.38, 2.62, 1.97], "O223": [3.54, 1.35, 1.29], "Si102": [3.81, 0.19, -2.11], "Si91": [-0.02, 2.14, -3.63], "O222": [2.11, -3.62, 0.51], "Si171": [0.09, 2.83, 3.09], "Si117": [-1.78, 4.21, -0.57], "Si103": [-0.09, 4.09, -2.25], "Si112": [1.85, 4.53, -1.04], "Si118": [1.97, 4.16, 1.28], "Si160": [4.54, 2.63, 1.42], "Si94": [3.82, 2.18, -3.49], "Si95": [3.81, -1.58, -3.71], "N139": [3.69, 4.14, 1.52]}, "top, those over 0.1 Å from the start": {"H239": [0.0, 0.0, 0.0], "N131": [-1.34, 0.26, 0.34], "Si110": [1.53, -0.74, -1.02], "O237": [1.39, 1.79, 0.11], "Si178": [-1.71, -1.38, 0.88], "H238": [1.85, 1.35, -0.61], "O231": [-0.34, -2.01, 1.45], "Si101": [-0.03, -0.03, -2.6], "O206": [1.37, -0.05, 2.34], "Si165": [-1.9, 1.62, 1.34], "Si169": [1.89, 1.37, 1.63], "Si176": [0.59, -1.52, 2.69], "O203": [-0.97, 1.8, 2.69], "O187": [-1.83, 2.87, 0.33], "Si109": [1.79, -3.09, -1.08], "N129": [1.4, 2.91, 2.29], "O223": [3.52, 1.43, 1.54], "Si102": [3.64, 0.08, -2.06], "Si171": [0.0, 3.02, 3.24], "Si103": [-0.04, 3.99, -2.24], "Si112": [1.84, 4.47, -0.95], "Si118": [1.98, 4.32, 1.41], "Si94": [3.75, 2.09, -3.44]}, "end, those over 0.1 Å from the start": {"H239": [0.95, 0.56, 0.88], "Si110": [1.95, -0.22, -1.44], "O237": [1.96, 1.37, -0.82], "Si178": [-1.66, -1.26, 0.93], "H238": [1.07, 1.68, -0.62], "O231": [-0.21, -1.74, 1.48], "Si101": [-0.02, 0.03, -2.63], "O206": [1.57, -0.22, 2.93], "Si169": [1.84, 1.1, 1.9], "Si176": [0.6, -1.58, 2.88], "O203": [-1.07, 1.79, 2.72], "O187": [-1.93, 2.95, 0.4], "N129": [1.32, 2.78, 2.18], "O223": [3.43, 1.35, 1.57], "Si102": [4.04, 0.13, -2.38], "Si171": [-0.04, 2.98, 3.2], "Si112": [1.86, 4.43, -0.99], "Si118": [1.95, 4.22, 1.37], "Si94": [3.88, 2.18, -3.58], "Si95": [3.89, -1.69, -3.84]}}, "run_times": ["r²SCAN relaxation in our DFT code (236 atoms): 60 s on 16 vCPUs (AMD EPYC).", "r²SCAN single point with a search for lower states in our DFT code, 5 runs (235 to 238 atoms): 89 to 202 s each on 16 vCPUs (AMD EPYC, Intel Xeon).", "sketches of the reaction's routes from a model of springs: 6 s on 2 vCPUs (AMD EPYC).", "searches for saddles and their ends with a learned potential, and not DFT (238 atoms): 99 s on one shared H100.", "r²SCAN single point in our DFT code, 4 runs (238 atoms): 28 to 55 s each on 16 vCPUs (AMD EPYC, Intel Xeon).", "r²SCAN relaxation of a reaction's end in our DFT code, 7 runs (235 to 238 atoms): 70 to 117 s each on 16 vCPUs (AMD EPYC, Intel Xeon).", "r²SCAN elastic band in our DFT code (238 atoms): 995 s on 16 vCPUs (AMD EPYC).", "HSE06 relaxation in our DFT code (236 atoms): 245 s on 16 vCPUs (AMD EPYC).", "HSE06 single point with a search for lower states in our DFT code, 5 runs (235 to 238 atoms): 26 to 29 s each on one H200.", "HSE06 relaxation of a reaction's end in our DFT code, 3 runs (235 to 238 atoms): 12 to 18 s each on one H200.", "HSE06 elastic band in our DFT code (238 atoms): 141 s on one H200.", "HISS single point with a search for lower states in our DFT code, 5 runs (235 to 238 atoms): 42 to 53 s each on one H200.", "RPBE single point with a search for lower states in our DFT code, 5 runs (235 to 238 atoms): 61 to 187 s each on 16 vCPUs (AMD EPYC, Intel Xeon).", "r²SCAN+rVV10 single point with a search for lower states in our DFT code, 5 runs (235 to 238 atoms): 73 to 316 s each on 16 vCPUs (AMD EPYC, Intel Xeon).", "r²SCAN displacements of hydrogen in our DFT code, 3 runs (238 atoms): 102 to 345 s each on 16 vCPUs (AMD EPYC, Intel Xeon)."]}